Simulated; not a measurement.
{"formula": "Y8GeBi3Te4", "space_group": "R-3m", "property": "relaxed structure and formation energy", "method": {"name": "r²SCAN+rVV10", "program": "our DFT code"}, "notes": ["The values with spin–orbit coupling rest on a further run, with no atom moved. All the others leave it out. In our tests on six compounds, our DFT code and VASP differed by 0.01 eV per atom on average in the coupling's effect on the formation energy.", "The hull is built from a list of measured and predicted phases of these elements, in the same method. Most of those were relaxed by a learned potential and then loosely by DFT, which in a few left the potential's cell as it was.", "In our tests the cohesive energies of 22 transition metals missed by 0.4 eV per atom on average, and a compound carries its elements' errors in proportion.", "Without spin–orbit coupling, which lowers free atoms of Tl, Pb, Bi and Po, the cohesive energy is too high.", "The states at the Fermi level are averaged over about 0.1 eV.", "A label such as Y1 counts that element's sites, in the structure's order.", "The formation energy is relative to hcp Y (ferromagnetic in r²SCAN+rVV10, unlike the real metal; the moments lower that metal by about 40 meV per Y atom), diamond Ge, rhombohedral Bi and trigonal Te.", "Our list of phases has no other structure of this formula, so none was compared."], "values": {"formation_energy_eV_per_atom": -1.393, "energy_above_hull_meV_per_atom": 15, "cohesive_energy_eV_per_atom": 4.92, "band_gap_eV": 0.0, "states_at_fermi_level_per_eV_per_atom": 0.37, "unenhanced_sommerfeld_coefficient_mJ_per_K2_per_mol_of_atoms": 0.88, "density_g_per_cm3": 6.77, "volume_Å3_per_atom": 29.44, "magnetic_order": "none", "formation_energy_with_spin_orbit_eV_per_atom": -1.38, "band_gap_with_spin_orbit_eV": 0.0, "states_at_fermi_level_with_spin_orbit_per_eV_per_atom": 0.38, "dimensions_of_bonding": 3, "is_polar": false, "nearest_neighbours_Å": {"Y–Ge": 2.91, "Y–Bi": 3.07, "Y–Te": 3.1}, "neighbours": {"Y1": "3 Bi at 3.07 Å and 3 Te at 3.10 Å", "Y2": "1 Ge at 2.91 Å, 2 Bi at 3.08 Å and 3 Te (2 at 3.11 and 1 at 3.26 Å)", "Ge": "6 Y at 2.91 Å [octahedron]", "Bi": "6 Y (2 at 3.07 and 4 at 3.08 Å) [octahedron, angles 83 to 97°]", "Te1": "6 Y at 3.26 Å [TeY₆ octahedron]", "Te2": "6 Y (2 at 3.10 and 4 at 3.11 Å) [TeY₆ octahedron, angles 84 to 96°]"}, "lowest_mixture_of_other_formulas": [{"formula": "Y4Bi3Te", "space_group": "I4/mmm", "share_of_atoms": 0.5, "formation_energy_eV_per_atom": -1.272, "structure_is_from": "Alexandria"}, {"formula": "Y3GeTe2", "space_group": "C2/m", "share_of_atoms": 0.25, "formation_energy_eV_per_atom": -1.526, "structure_is_by_analogy": true}, {"formula": "Y6GeTe5", "space_group": "C2/m", "share_of_atoms": 0.25, "formation_energy_eV_per_atom": -1.56, "structure_is_from": "Alexandria"}], "energy_above_that_mixture_meV_per_atom": 15}, "structure": {"cell": {"a": 8.742, "c": 21.353}, "sites": [["Y", "6c", 0, 0, 0.2513], ["Y", "18h", 0.158, 0.842, 0.0779], ["Ge", "3a", 0, 0, 0], ["Bi", "9e", 0.5, 0, 0], ["Te", "3b", 0, 0, 0.5], ["Te", "9d", 0.5, 0, 0.5]], "relaxed_in": "r²SCAN+rVV10", "before_relaxation": {"source": "a guess, made by putting other elements into a known structure and scaling its cell", "space_group": "R-3m", "cell": {"a": 8.692, "c": 21.796}, "sites": [["Y", "6c", 0, 0, 0.2586], ["Y", "18h", 0.166, 0.834, 0.0749], ["Ge", "3a", 0, 0, 0], ["Bi", "9e", 0.5, 0, 0], ["Te", "3b", 0, 0, 0.5], ["Te", "9d", 0.5, 0, 0.5]]}}, "notes_on_the_results": {"notes": ["DFT reaches this structure both by itself and after a learned potential has taken the relaxation's first steps. No distortion of lower symmetry was looked for, except any that an order of spins or orbitals brings, so the crystal may be unstable against one.", "Through its 3 Te, each Y shares edges with 3 Y, and corners with 9 Y (Y–Te–Y 84 to 180°). That count leaves out Ge and Bi.", "No lower state came from starting with parallel spins."], "on_the_method": {"known_error": "On compounds with a large volume per atom in our tests, it missed measured formation enthalpies by 0.06 eV per atom and volumes by 1.7% on average. Its competing phases and elements may have used any of our builds. Put on one zero, their energies agreed within 0.13 meV per atom in nine of ten, but about one magnetic run in fifty ended in another state."}}, "run_times": {"relaxation_and_ground_state": ["The learned potential PET-MAD, first guess at the structure, which DFT may not use (16 atoms): 9 s on 4 vCPUs (AMD EPYC).", "Our DFT code, r²SCAN+rVV10 single point, 3 runs (16 atoms): from 20 s (4×4×4 k-mesh, light settings) to 36 s (3×3×3 k-mesh, spin-polarised) on 4 vCPUs (Intel Xeon), summing to 88 s.", "Our DFT code, r²SCAN+rVV10 single point, 3 runs (16 atoms): from 7 s (4×4×4 k-mesh, spin-polarised, light settings) to 33 s (8×8×8 k-mesh) on 16 vCPUs (Intel Xeon), summing to 56 s.", "Our DFT code, r²SCAN+rVV10 relaxation, 2 runs (16 atoms, 5 steps): 7 s (3×3×3 k-mesh) and 17 s (108 k-points) on 16 vCPUs (Intel Xeon).", "Our DFT code, r²SCAN+rVV10 single point with band energies (16 atoms, 98 k-points, bands at 60 k-points): 26 s on 16 vCPUs (Intel Xeon).", "Our DFT code, r²SCAN+rVV10 single point with density of states (16 atoms, 50 k-points, 400-point k-mesh for the density of states): 15 s on 16 vCPUs (Intel Xeon).", "Our DFT code, r²SCAN+rVV10+SOC single point with density of states (16 atoms, 50 k-points, 400-point k-mesh for the density of states): 23 s on 16 vCPUs (AMD EPYC).", "Together these used 45 vCPU-minutes."]}}